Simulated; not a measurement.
{"formula": "CsMnAs", "space_group": "P4/nmm", "property": "Bader charges", "method": {"name": "r²SCAN+rVV10, with Bader's analysis of the density", "program": "our DFT code", "known_error": "In our tests on over 100 crystals, our DFT code's and VASP's mean charges of an element differed by 0.01 e in the median, and by about 0.3 e at most, in perchlorates, where our DFT code's match a calculation with all the electrons."}, "notes": ["A Bader charge is not an oxidation state: in a salt it's usually smaller, and in an alloy it also counts how the atoms share the space.", "Our own script averages the atoms' charges, and gives any maximum of the density on a bond between two like atoms of a non-metal or metalloid to those atoms.", "The remaining notes are on the crystal's structure and ground state.", "Without a U, the gap in r²SCAN+rVV10 of a compound with moments on an open d shell can be several times too narrow.", "r²SCAN+rVV10 can choose the wrong magnetic order, or give one to a crystal that really has none."], "caution": "The crystal's structure or ground state is in some doubt; see the notes after the results.", "values": {"mean_charges_e": {"Cs": 0.67, "Mn": 0.82, "As": -1.48}, "mean_basin_volumes_Å3": {"Cs": 36.7, "Mn": 14.8, "As": 33.1}}, "structure": {"origin_choice": 2, "cell": {"a": 4.389, "c": 8.779}, "sites": [["Cs", "2c", 0.25, 0.25, 0.3537], ["Mn", "2a", 0.75, 0.25, 0], ["As", "2c", 0.25, 0.25, 0.8413]], "relaxed_in": "r²SCAN+rVV10", "starting_structure": "a calculated one from the Materials Project"}, "ground_state": {"method": "r²SCAN+rVV10", "program": "our DFT code", "energy_above_hull_meV_per_atom": 0, "magnetic_order": "antiferromagnetic"}, "notes_on_the_results": {"notes": ["The remaining notes are on the crystal's structure and ground state.", "The crystal's relaxation moved far from the starting structure."]}, "run_times": {"this_property": ["Our DFT code, r²SCAN+rVV10 single point with Bader charges (12 atoms, 144 k-points, spin-polarised): 28 s on 16 vCPUs (AMD EPYC)."]}}